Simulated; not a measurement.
{"formula": "PbSO4", "space_group": "Pnma", "property": "relaxed structure and ground state", "method": {"name": "AM05", "program": "VASP 6.6.1", "in_general": "The crystal is relaxed with density functional theory in VASP, a plane-wave PAW code, using AM05, a GGA functional, with spin. DFT starts from a learned potential's guess (PET-MAD or PET-OMat) where that lies near the starting structure, and from the starting structure too where the guess goes far. A few collinear magnetic orders are tried wherever a moment survives, and the relaxation keeps the starting symmetry unless such an order lowers it. All this is at 0 K, for perfectly ordered crystals, without zero-point energy, spin–orbit coupling, a Hubbard U or long-range dispersion forces. VASP gives the energies, forces and stresses, and our own optimiser moves the atoms and the cell, with the stress corrected for the finite cutoff.", "caveats": ["Spin–orbit coupling, which is left out, may narrow this gap. In our tests on 186 insulators with lead, pooled over methods from PBE and r²SCAN to hybrids and G₀W₀, it took 0.3 eV off the gap in the median, and up to 1.4."]}, "values": {"volume_Å3_per_atom": 13.63, "density_g_per_cm3": 6.16, "band_gap_eV": 4.12, "least_direct_gap_eV": 4.33, "magnetic_order": "none"}, "structure": {"cell": {"a": 8.492, "b": 5.457, "c": 7.058}, "sites": [["Pb", "4c", 0.2002, 0.25, 0.1754], ["S", "4c", 0.0645, 0.25, 0.6795], ["O", "4c", 0.1946, 0.25, 0.5379], ["O", "4c", 0.4073, 0.25, 0.9078], ["O", "8d", 0.0818, 0.0267, 0.8022]], "relaxed_in": "AM05", "starting_structure": "a measured one from the Crystallography Open Database", "before_relaxation": {"space_group": "Pnma", "cell": {"a": 8.48, "b": 5.398, "c": 6.958}, "sites": [["Pb", "4c", 0.1878, 0.25, 0.1672], ["S", "4c", 0.0638, 0.25, 0.6837], ["O", "4c", 0.1928, 0.25, 0.5474], ["O", "4c", 0.4079, 0.25, 0.9047], ["O", "8d", 0.0809, 0.0253, 0.809]]}}, "measured": ["Measured at an unlisted temperature: a = 8.480 Å, b = 5.398 Å and c = 6.958 Å (Antao, American Mineralogist, 2012; COD 9015524). The relaxed volume is 2.7% larger. In the measured cell, the relaxed fractional coordinates put every atom within 0.12 Å of its measured place."], "notes_on_the_results": {"notes": ["Relaxed PbSO₄: space group Pnma, 24 atoms in the primitive cell, 13.63 Å³ per atom, 6.16 g/cm³", "Neighbours: Pb has 10 O at 2.55 to 3.07 Å [2 more O at 3.31 Å]. S has 4 O (1 at 1.47, 1 at 1.49 and 2 at 1.50 Å). O1 has 1 S at 1.49 Å and 3 Pb (1 at 2.56 and 2 at 3.03 Å). O2 has 1 S at 1.47 Å and 1 Pb at 2.58 Å (S–O–Pb 158°). O3 has 1 S at 1.50 Å and 2 Pb at 2.55 and 2.84 Å. The shortest Pb–S distance is 3.38 Å.", "Elemental S couldn't be calculated in AM05, so there is no formation energy.", "Elemental O couldn't be calculated in AM05, so there is no formation energy.", "Magnetism: no moments survive from a start with parallel spins.", "Band gap (AM05): 4.12 eV, indirect, from a point near k = (0, 0.25, 0) to the zone-boundary point k = (0, 0.5, 0.5). The least direct gap is 4.33 eV, at the zone-boundary point k = (0, 0.5, 0.5). Spin–orbit coupling, which is left out, may narrow this gap. In our tests on 186 insulators with lead, pooled over methods from PBE and r²SCAN to hybrids and G₀W₀, it took 0.3 eV off the gap in the median, and up to 1.4. Here k is in the reciprocal axes of the conventional cell."]}, "run_times": {"this_calculation": ["VASP, AM05 single point (24 atoms, 16 k-points, spin-polarised, light settings): 59 s on 32 vCPUs (AMD EPYC).", "The learned potential PET-OMat, finite-difference Hessian to precondition DFT's relaxation, 2 runs (24 atoms): 10 to 13 s each on 4 vCPUs (Intel Xeon).", "VASP, AM05 relaxation, 2 runs (24 atoms): 3.2 min (16 k-points, 6 steps) and 9.3 min (72 k-points, 5 steps) on 32 vCPUs (AMD EPYC).", "VASP, AM05 single point with band energies (24 atoms, 36 k-points, bands at 80 k-points): 3.8 min on 32 vCPUs (AMD EPYC).", "Together these used 9.2 vCPU-hours."]}}